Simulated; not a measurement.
{"formula": "WMoSeS3", "space_group": "P3m1", "property": "point defect", "of": {"defect": "Se vacancy", "site": ["Se", "1a", 0, 0, 0.8125]}, "method": {"name": "r²SCAN+rVV10 supercell at one k-point, searched from several starting structures in PBEsol, corrected for its size, and set against HSE06's band edges", "program": "VASP 6.6.1, with our DFT code for the band edges and the permittivity, and pydefect 0.10.1 for the correction", "known_error": "Seven anion vacancies' levels were 0.6 eV from measured ones on average; formation energies were 0.5 eV off for Schottky and Frenkel pairs, nearly all in halides, and a like calculation of neutral oxygen vacancies was 0.8 eV off."}, "notes": ["Charges from +2 to −2 were calculated, in a supercell of 108 atoms whose images lie 9.6 Å apart. There, at one mean-value k-point, away from Γ, VASP relaxed ten defect structures with PBEsol, and then, with r²SCAN+rVV10, the best at each charge that the defect held. A relaxation stops, often at its first step in the second functional, once it is predicted to gain under 4 meV more in the first or 8 meV in the second, and that gain is counted. One that runs out of steps may have up to 50 meV left. The size correction (after Kumagai and Oba) uses a static permittivity taken as 5.9 to 14.6 by axis. In our DFT code's perturbation theory with r²SCAN a polar vibration is too near zero in frequency to fix the permittivity, and that vibration is taken as real and very soft. Of two sites it is on the one that is lowest at a charge of +2, by 0.00 eV in PBEsol. Its other charges were started only there, and on another site its levels may differ."], "caution": "The crystal's structure or ground state is in some doubt; see the notes after the results.", "values": {"host_band_gap_eV": 1.12, "stable_charges": [0], "transition_levels": [], "formation_energy_with_fermi_level_at_valence_band_top_eV": {"0": 1.48, "-1": 2.69}, "formation_energy_with_fermi_level_in_mid_gap_eV": 1.48, "growth_for_these_energies": {"favours_the_defect": "most", "chemical_potentials_from_elements_at_0_K_eV": {"Se": -1.02}, "in_equilibrium_with": ["the phases into which the crystal would decompose, in its place", "elemental W", "solid MoS₂ from the Materials Project", "solid WS₂ from the Materials Project", "solid Mo₃Se₄S₂ from our own calculations"]}, "opposite_growth": {"chemical_potentials_from_elements_at_0_K_eV": {"Se": 0.0}, "in_equilibrium_with": ["the phases into which the crystal would decompose, in its place", "elemental Se"], "adds_to_formation_energy_eV": 1.02}}, "structure": {"cell": {"a": 3.201, "c": 25.276}, "sites": [["W", "1a", 0, 0, 0], ["W", "1b", "1/3", "2/3", 0.2461], ["Mo", "1a", 0, 0, 0.4917], ["Mo", "1b", "1/3", "2/3", 0.7455], ["Se", "1a", 0, 0, 0.6784], ["Se", "1a", 0, 0, 0.8125], ["S", "1a", 0, 0, 0.1847], ["S", "1a", 0, 0, 0.3075], ["S", "1b", "1/3", "2/3", 0.0614], ["S", "1b", "1/3", "2/3", 0.4305], ["S", "1b", "1/3", "2/3", 0.5529], ["S", "1b", "1/3", "2/3", 0.9386]], "relaxed_in": "r²SCAN+rVV10", "starting_structure": "a calculated one from the Alexandria database"}, "ground_state": {"method": "r²SCAN+rVV10", "program": "our DFT code", "energy_above_hull_meV_per_atom": 10, "magnetic_order": "none"}, "notes_on_the_results": {"notes": ["Aligned by the mean electrostatic potential, HSE06's valence-band top lies 0.24 eV below r²SCAN+rVV10's, and its conduction-band bottom 0.07 eV above r²SCAN+rVV10's, whose gap is 0.82 eV with the supercell's settings. These values leave out spin–orbit coupling, which narrows the ground state's gap by 0.02 eV. Unless it is said below, a deep level stays put while those edges move, so its depth changes by that edge's shift.", "The defect is neutral at every Fermi level, with no level in the gap. No negative state was found to be stable in the gap (though the crossing (0/−1) lies only 0.09 eV inside the conduction band).", "At a charge of 0, its 3 nearest Mo (at first 2.51 Å away) move about 0.05 Å inwards.", "These energies put the crystal 10 meV per atom above its competing phases of other formulas, which is within the functional's error, so it is taken as level with them, which narrows the chemical potentials' range or fixes them.", "The remaining notes are on the crystal's structure and ground state.", "At its size, the gap in r²SCAN+rVV10 is typically 20 to 40% too narrow, by our tests, and can be under half the real one."]}, "run_times": {"this_property": ["Our DFT code, r²SCAN single point, 2 runs (12 atoms): 10 s (49 k-points) and 19 s (225 k-points) on 4 vCPUs (AMD EPYC).", "Our DFT code, r²SCAN single point with band energies (12 atoms, 144 k-points, bands at 122 k-points): 15 s on 16 vCPUs (AMD EPYC).", "Our DFT code, r²SCAN single point with band energies, 2 runs (12 atoms, 144 k-points): 19 s (bands at 21 k-points) and 24 s (bands at 38 k-points) on 4 vCPUs (AMD EPYC).", "Our DFT code, HSE06 single point with band energies (12 atoms, 144 k-points, bands at 2 k-points): 66 min on 16 vCPUs (Intel Xeon).", "Our DFT code, HSE06 single point (12 atoms, 144 k-points): 51 min on 16 vCPUs (Intel Xeon).", "Our DFT code, r²SCAN single point with band energies (12 atoms, 144 k-points, bands at 4 k-points): 21 s on 4 vCPUs (Intel Xeon).", "Our DFT code, r²SCAN DFPT Γ-point phonons, permittivity and Born charges with their ground state (12 atoms, 144 k-points, further k-points of its own for the field's response): 80 s on 16 vCPUs (Intel Xeon).", "pydefect, finite-size charge corrections, 10 runs: 2 to 3 s each on 4 vCPUs, summing to 24 s.", "Its runs, timed or not, include those on the perfect crystal, and any on an element, but not those behind its hull of competing phases."]}}